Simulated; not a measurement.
{"film": "amorphous TiSi₂O₆", "guest": "Be", "charge": "+2", "method": "Plane-wave PAW DFT in our DFT code, at Γ, in fixed periodic cells with one added atom of the guest. Many starts were proposed by a learned potential, and r²SCAN found every structure here, with a cutoff of 330 eV, coarse grids and a held total spin. Energies are single points at those structures, with a free spin and the program's search for lower electronic states, in r²SCAN, r²SCAN+rVV10 and PBEsol at 570 eV, and in HSE06 and DD-PBE0 at 510 eV. (The cutoffs are smooth, and the program's warnings quote their upper ends, 10% higher.) Another method may prefer another site, spin or path than r²SCAN's. DD-PBE0 is PBE0 with 1/ε∞ of exact exchange, here 0.37. A full shell with a wide gap was tested for a magnetic state only in r²SCAN. There is no spin–orbit coupling, and no thermal or zero-point term. A cell's highest filled and lowest empty Kohn–Sham levels are given where they lie at the guest, shifted for its images, which can put them outside the gap.", "cells": "The film is modelled by 5 periodic cells, with no surface, which were chosen from 8 for a low energy and a wide gap. They were quenched from the melt, with springs to keep hot anions from pairing: 3 by the learned potential NEP89, under 1 GPa, at a median of about 10 K/ps and 2 by the learned potential PET-MAD-S 1.6 at a median of about 300 K/ps. The learned potential PET-MAD-S 1.6 then annealed each briefly and kept whichever of 210 or more local disturbances lowered it, and r²SCAN+rVV10 relaxed it to zero stress. This record uses 2 of them.", "check_against_measurements": "This film and charge haven't been checked. In the method's main check, which it missed, singly charged ions' barriers in SiO₂ and As₂Se₃ were about a quarter too low. Six looser comparisons were from 56% too low to 31% too high, and four disputed or doubtful measurements were missed by factors of 2 to 9.", "known_errors": "Cells' barriers scatter by a median 21% of their mean. A missed chain leaves a barrier too high, and a missed site too low. Searched twice as hard from another seed, 11 barriers under 2.8 eV moved by a mean of 7% (37% at worst). Higher ones are usually too high: 11 moved by a mean of 12% (39% at worst), mostly downwards. The RPA, at r²SCAN's structures, differed from 113 full shells' barriers by a mean of 4%, and VASP's r²SCAN from 14 barriers by 1%. In cells four times as large, 9 barriers at charge +1 moved by a mean of 1.4%, and 3 other saddles weren't found again. Real films have rarer and deeper traps, and other defects, than a few small cells do.", "film_alone": {"atoms_in_a_cell": {"O": 72, "Si": 24, "Ti": 12}, "density_g_per_cm3": 2.47, "r²SCAN_permittivity_at_Γ_as_a_median_of_three_cells": {"static": 5.7, "optical": 2.7}, "gap_at_Γ_eV": {"r²SCAN": 3.78, "r²SCAN+rVV10": 3.78, "PBEsol": 3.38, "HSE06": 5.08, "DD-PBE0": 7.1}}, "definitions": "A cell's barrier is the highest top on the lowest chain of hops found that takes the guest from its lowest site to a site at least 10 Å away, and counts from the lowest site. The search, in r²SCAN, pulled the guest from the low sites in many directions, ran elastic bands between some of them, converged the saddles that mattered, and relaxed to both sides of each. The other methods were run only at the first site and r²SCAN's one or two highest tops, so they can miss their own highest. It's that atom's own barrier, with no field and no other defect. The charge is the whole cell's, and the barrier has no correction for its images. The film's strain energy is that of its atoms as they stand, with the guest taken away, over the untouched film. Its lasting change compares the last site with the first, each emptied and relaxed. Two of the film's atoms count as bonded up to 0.33 Å over their covalent radii's sum, unless both are Si, Ge, B or P and they share two or more N, O or C neighbours. A bond is listed as broken or made only if their distance also changes by over 0.5 Å, and a metal's contacts with metals, Si or Ge aren't listed.", "this_charge's_mean_energy_over_the_stablest_at_mid-gap_eV": {"r²SCAN": 0.0, "HSE06": 0.0}, "mean_barrier_eV": {"r²SCAN+rVV10": 2.07, "PBEsol": 2.03, "HSE06": 2.22, "DD-PBE0": 2.29}, "methods_spread_percent_of_r²SCAN's": 12, "methods_agree_on_the_cells'_order": true, "rates": {"about": "log₁₀ of the rate a second of such a move, from each method's mean barrier, with an assumed prefactor of 10¹³ a second, no field, and the film and the charge unchanged. An error of 0.2 eV is 1.5 powers of ten at 400 °C.", "100 °C": {"r²SCAN": -15.4, "r²SCAN+rVV10": -15.0, "PBEsol": -14.4, "HSE06": -17.0, "DD-PBE0": -17.9, "r²SCAN's_slowest_and_fastest_cells": [-16.1, -14.6]}, "400 °C": {"r²SCAN": -2.7, "r²SCAN+rVV10": -2.5, "PBEsol": -2.2, "HSE06": -3.6, "DD-PBE0": -4.1, "r²SCAN's_slowest_and_fastest_cells": [-3.2, -2.3]}}, "by_cell": {"cell 1": {"search": "11 paths that a learned potential proposed, 418 pulls and 21 bands met 211 sites and 76 converged saddles, in 17,837 force calls, of which the last 3,892 gained little or nothing.", "barrier_eV": {"r²SCAN": 2.16, "r²SCAN+rVV10": 2.11, "PBEsol": 2.07, "HSE06": 2.3, "DD-PBE0": 2.34}, "r²SCAN": {"lowest_site": {"film's_bonds_changed": {"broken": {"Ti–O": 1}}, "neighbours_Å": "O 1.47, O 1.55, O 1.63", "guest's_Bader_charge_e": 1.76, "cell's_moment_μB": 0, "film's_strain_energy_eV": 3.79, "atoms_within_3.6_Å_of_the_guest_xyz": "O 0.43 0.53 -1.30; O -0.61 -1.39 0.29; O 0.03 1.04 1.26; O -2.25 1.32 -0.55; Ti -1.34 2.27 0.63; Si 1.23 0.89 2.42; Si 1.51 1.57 -1.85; Si -0.46 -2.81 -0.55; O 2.63 0.89 1.64; Ti -2.22 -1.94 1.43; O -0.50 -2.50 -2.13; O 1.01 -0.53 3.15; O -1.51 -1.17 2.87; O 1.66 2.89 -0.91"}, "highest_top": {"distance_from_the_lowest_site_Å": 11.2, "film's_bonds_changed_since_then": {"broken": {"Si–O": 1, "Ti–O": 1}, "made": {"Ti–O": 2}}, "neighbours_Å": "O 1.53, O 1.61, O 1.68", "guest's_Bader_charge_e": 1.77, "cell's_moment_μB": 0, "film's_strain_energy_eV": 3.07, "atoms_within_3.6_Å_of_the_guest_xyz": "O 1.39 0.64 -0.10; O -0.74 -1.26 -0.68; O -0.73 -0.34 1.48; O -1.58 1.41 -0.76; Si -1.83 -1.30 0.65; O -0.17 2.12 1.65; Ti 1.14 2.56 0.48; Si -0.56 0.92 2.64; Si 2.87 0.17 -0.77; Si -0.95 -1.68 -2.34; O -3.11 -0.40 0.37; O 0.04 -0.79 -3.21; O 2.62 -1.06 -1.76; Si -3.17 1.02 -0.44; O 0.49 3.31 -1.07"}, "hops": [{"top_eV": 1.92, "neighbours_at_the_top_Å": "O 1.44, O 1.50", "next_site_eV": 0.9, "neighbours_there_Å": "O 1.51, O 1.66, O 1.68, O 1.79", "guest_moves_Å": 3.5, "film's_largest_move_Å": 1.9, "lesser_sites_passed": 2}, {"top_eV": 1.95, "neighbours_at_the_top_Å": "O 1.51, O 1.57, O 1.79, O 2.13", "next_site_eV": 0.33, "neighbours_there_Å": "O 1.51, O 1.53, O 1.55", "guest_moves_Å": 3.0, "film's_largest_move_Å": 1.3, "lesser_sites_passed": 3}, {"top_eV": 1.98, "neighbours_at_the_top_Å": "O 1.57, O 1.60, O 1.64, O 2.17", "next_site_eV": 0.23, "neighbours_there_Å": "O 1.46, O 1.57, O 1.58", "guest_moves_Å": 3.0, "film's_largest_move_Å": 1.9, "lesser_sites_passed": 6}, {"top_eV": 1.73, "neighbours_at_the_top_Å": "O 1.44, O 1.56", "next_site_eV": 0.79, "neighbours_there_Å": "O 1.49, O 1.62, O 1.64", "guest_moves_Å": 2.6, "film's_largest_move_Å": 1.2, "lesser_sites_passed": 6}, {"top_eV": 1.62, "neighbours_at_the_top_Å": "O 1.53, O 1.65, O 1.72, O 1.94", "next_site_eV": 0.73, "neighbours_there_Å": "O 1.49, O 1.66, O 1.71, O 1.81", "guest_moves_Å": 2.6, "film's_largest_move_Å": 1.4, "lesser_sites_passed": 2}, {"top_eV": 2.16, "neighbours_at_the_top_Å": "O 1.53, O 1.61, O 1.68", "next_site_eV": 1.84, "neighbours_there_Å": "O 1.49, O 1.65, O 1.67", "guest_moves_Å": 5.8, "film's_largest_move_Å": 1.5, "lesser_sites_passed": 5}], "film's_bonds_changed_at_the_end": {"broken": {"Si–O": 1, "Ti–O": 1}, "made": {"Ti–O": 4}}, "lasting_change_in_the_film_eV": -0.06}}, "cell 2": {"search": "4 paths that a learned potential proposed, 326 pulls and 15 bands met 128 sites and 34 converged saddles, in 10,828 force calls, of which the last 3,869 gained little or nothing.", "barrier_eV": {"r²SCAN+rVV10": 2.02, "PBEsol": 2.0, "HSE06": 2.14, "DD-PBE0": 2.24}, "r²SCAN": {"lowest_site": {"film's_bonds_changed": "none", "neighbours_Å": "O 1.55, O 1.65, O 1.67, O 1.70", "guest's_Bader_charge_e": 1.77, "cell's_moment_μB": 0, "film's_strain_energy_eV": 2.99, "atoms_within_3.6_Å_of_the_guest_xyz": "O -0.86 -0.97 0.83; O -0.21 1.34 0.93; O -0.50 0.45 -1.53; O 1.63 0.06 -0.51; Si 1.08 0.71 -1.97; Ti -1.88 0.66 1.60; Si 1.09 2.20 1.46; Si 2.78 -0.02 0.73; O -2.80 0.99 0.14; Ti -2.13 1.49 -1.53; O 2.24 1.10 1.76; Si -1.60 -2.03 1.85; O 2.60 -1.49 1.33; O 1.40 2.25 -2.07; O 1.57 -2.34 -1.94; O 1.54 -0.10 -3.25"}, "highest_top": {"distance_from_the_lowest_site_Å": 5.1, "film's_bonds_changed_since_then": "none", "neighbours_Å": "O 1.53, O 1.62, O 1.73", "guest's_Bader_charge_e": 1.77, "cell's_moment_μB": 0, "film's_strain_energy_eV": 3.58, "atoms_within_3.6_Å_of_the_guest_xyz": "O 1.24 0.53 -0.72; O -0.92 -1.26 -0.45; O -1.27 0.37 1.11; O 1.55 -1.71 0.34; Si -1.82 -1.23 0.97; Ti 2.21 -1.20 -1.30; Si -0.64 -2.41 -1.66; Ti 1.70 2.31 -1.16; O -1.13 -1.92 2.21; O 0.84 -2.05 -2.25; O 0.16 3.09 -0.75; Si -1.75 1.73 2.05; O -1.91 2.83 0.90"}, "hops": [{"top_eV": 1.85, "neighbours_at_the_top_Å": "O 1.54, O 1.62, O 1.95, O 1.99", "next_site_eV": 1.22, "neighbours_there_Å": "O 1.53, O 1.59, O 1.62", "guest_moves_Å": 3.3, "film's_largest_move_Å": 1.3, "lesser_sites_passed": 1}, {"top_eV": 1.87, "neighbours_at_the_top_Å": "O 1.61, O 1.66, O 1.83, O 1.95", "next_site_eV": 0.52, "neighbours_there_Å": "O 1.57, O 1.65, O 1.80, O 1.82", "guest_moves_Å": 1.4, "film's_largest_move_Å": 1.5}, {"top_eV": 2.02, "neighbours_at_the_top_Å": "O 1.49, O 1.61, O 2.02, O 2.08", "next_site_eV": 1.34, "neighbours_there_Å": "O 1.53, O 1.54, O 1.60", "guest_moves_Å": 2.5, "film's_largest_move_Å": 0.9, "lesser_sites_passed": 1}, {"neighbours_at_the_top_Å": "O 1.53, O 1.62, O 1.73", "next_site_eV": 1.47, "neighbours_there_Å": "O 1.58, O 1.59, O 1.64", "guest_moves_Å": 1.4, "film's_largest_move_Å": 0.7}, {"top_eV": 2.01, "neighbours_at_the_top_Å": "O 1.59, O 1.63, O 1.67", "next_site_eV": 1.42, "neighbours_there_Å": "O 1.55, O 1.56, O 1.61", "guest_moves_Å": 4.0, "film's_largest_move_Å": 1.0, "lesser_sites_passed": 5}, {"top_eV": 1.87, "neighbours_at_the_top_Å": "O 1.58, O 1.63, O 1.67", "next_site_eV": 1.47, "neighbours_there_Å": "O 1.55, O 1.58, O 1.59", "guest_moves_Å": 2.2, "film's_largest_move_Å": 0.4, "lesser_sites_passed": 2}], "film's_bonds_changed_at_the_end": "none", "lasting_change_in_the_film_eV": 0.0}}}, "run_times": ["further relaxations at one charge, in r²SCAN at the searches' cutoff, in our DFT code, 2 runs (109 atoms): 68 to 84 s each on one H100.", "a stretch of the search for hops, in r²SCAN at the searches' cutoff, in our DFT code, 5 runs (109 atoms): 334 to 1,181 s each on one H100.", "searches for saddles and their ends with a learned potential, and not DFT, 4 runs (109 atoms): 418 to 487 s each on one shared H100.", "saddles from proposed paths, in r²SCAN at the searches' cutoff, in our DFT code, 2 runs (109 atoms): 92 to 189 s each on one H100.", "bands that could complete a lower chain, in r²SCAN at the searches' cutoff, in our DFT code, 3 runs (109 atoms): 26 to 51 s each on one H100.", "single points in r²SCAN, with the search for lower states, in our DFT code, 7 runs (108 to 109 atoms): 165 to 704 s each on 8 vCPUs (AMD EPYC 9755).", "single points in r²SCAN, then r²SCAN+rVV10, then PBEsol, with the search for lower states, in our DFT code, 6 runs (109 atoms): 165 to 212 s each on 8 vCPUs (AMD EPYC 9755).", "single points in HSE06, then DD-PBE0, with the search for lower states, in our DFT code, 6 runs (109 atoms): 16 to 31 s each on one H100.", "relaxations of the film with the guest taken out, in r²SCAN at the searches' cutoff, in our DFT code, 2 runs (108 atoms): 303 to 578 s each on 4 vCPUs (AMD EPYC 9755)."]}